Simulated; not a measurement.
{"step": "Hf(NH2)Cp2* → Hf(NH2)(Cp)* + (Cp)*", "abbreviations": {"Cp": "cyclopentadienyl, C5H5"}, "face": "HfN(100)", "about": "Part of a network of reactions for the thermal atomic layer deposition of HfN on itself. The slab was cut from the crystal at rev-vdW-DF2's lattice (a = 4.529 Å), and is 6.9 Å thick, with its lowest 50% of atoms held and Hf and N outermost. In rev-vdW-DF2 it had the lowest surface energy of 6 endings with the film's own formula, of 6 low-index faces that aren't polar, each in its smallest cell. In rev-vdW-DF2's tests of this slab with Cl, CO and an adatom, a finer k-mesh than the energies' moved an energy of adsorption by up to 0.02 eV (1.1%), a wider cell (where the site was the same) by 0.01 eV (0.6%), and more held layers by 0.07 eV (3.0%), where the percentages are of those energies' mean size. Its low work function can bring the program's warning of density in the vacuum, but 7.5 Å more vacuum moved the energies of NH₃, NH₂ and Br by at most 0.001 eV (0.1% of their binding). Vibrations are taken on a rigid slab, so by the reduced mass the stretch of a bond to one of its N, other than H's, can be a quarter or more too low.", "method": "Plane-wave PAW DFT in our DFT code. rev-vdW-DF2 made the structures and vibrations, from starts that learned potentials proposed, and r²SCAN+rVV10, optB88-vdW and RPBE are single points on those structures. optB88-vdW is close kin to rev-vdW-DF2, so their agreement shows little, and RPBE has no dispersion, so it binds large fragments too weakly. A star marks what is adsorbed. Each fragment is alone in its cell on a clean face, where a film that grows is crowded and rough. Energies are electronic, with no zero-point energy unless they say so. The slab is Hf60N60, with its lowest 60 atoms held, in a cell of 1.54 nm² by 25 Å, with a dipole correction. Its k-mesh is 2×2 shifted for structures and 3×3 shifted for energies, which are extrapolated from a Gaussian smearing of 0.2 eV. Each energy had a search for lower electronic states. rev-vdW-DF2's also tested for a magnet, and the other methods have spin only where it found one. Wavenumbers are with the slab held still, so by the reduced mass the stretch of a bond to one of its atoms is too low, by up to about half where that atom is much the lighter. Reactants and products are each at their lowest found, and apart, from runs that aren't among those timed here. Atoms count as bonded within 1.22 times the sum of their covalent radii plus 0.1 Å, and hollows of different stacking aren't told apart.", "search": "The learned potential PET-MAD began 32 scans, and refined the lowest, which it also tried at 24 other places. Another learned potential climbed from 32 copies of the lowest tops. A second search began from a low pose of Hf(NH2)Cp2* that DFT had relaxed. DFT tried 4 of the lowest paths, and a lower one may exist. Moves between sites and conformers are taken to be faster than the step. One calculator jumped between all these structures, which is the likely cause of any warning on its trajectory's energy.", "known_errors": ["Against 15 barriers of small molecules on Ru, Rh, Ir and NiAl, derived from measurements (three are those of functionals that match molecular beams, one of them RPBE), the mean absolute error was 0.41 eV (46% of the mean size) in rev-vdW-DF2, 0.50 (55%) in r²SCAN+rVV10, 0.35 (39%) in optB88-vdW and 0.16 (18%) in RPBE. On average rev-vdW-DF2 put the 7 from the gas 0.56 eV (77%) too low, the 5 splittings on the surface 0.29 eV (31%) too low and the 3 recombinations 0.28 eV (22%) too high. In rev-vdW-DF2, 29 differences between them of over 0.2 eV (0.87 on average) were 58% off, and 86% had the right sign. So rev-vdW-DF2 missed our pass mark (0.2 eV and 25%, with differences under 50% off and 85% right in sign). RPBE met it. Trends between faces are barely tested. No measured case had a halogen, a precursor or a large ligand, or was on Mo or a silicide.", "In all 26 whole reactions that were checked against tabulated enthalpies (of metal halides, carbonyls and RuO₄), all four methods put the way from the gaseous precursor to the film too far uphill, by a mean 1.6 to 1.9 eV a molecule (47% to 57% of the mean size). Their spread doesn't show this error, and how it's shared among the steps is unknown.", "A random 162 steps were searched again on PET-MAD alone, about three times as hard and from another seed. In rev-vdW-DF2 its top was over 0.1 eV lower (about 14% of a typical barrier) in 24, and that much higher in 11. Only 10 of the lower ones were converged saddles that lead to the products, and those were at most 0.5 eV lower.", "As a test of the program alone, VASP made r²SCAN+rVV10 single points on the same structures for 1099 steps of smaller fragments without spin. Its barriers differed from our DFT code's by a mean 0.004 eV (0.6% of their mean size), and by at most 0.03."], "outcome": "The top is a saddle that was converged on DFT's forces, with a negative curvature along its mode. DFT relaxations from its two sides gave the structures before and after it. Those could stop at 0.05 eV/Å, so either may be a shelf and no true minimum.", "top_above_the_reactants_eV": {"rev-vdW-DF2": 0.07, "r²SCAN+rVV10": 0.08, "optB88-vdW": 0.03, "RPBE": -0.03, "range": "0.11 eV, of values near zero (0.05 eV without RPBE)"}, "reaction_energy_eV": {"rev-vdW-DF2": -0.45, "r²SCAN+rVV10": -0.48, "optB88-vdW": -0.5, "RPBE": -0.74, "range": "0.29 eV, 53% of their mean size (0.05 eV without RPBE)", "signs": "agree"}, "rates": {"about": "By transition-state theory, at kT/h over the highest in free energy of the top and the two sides, with no tunnelling, diffusion or count of equivalent paths. Where two fragments meet, a constant is per site, and is to be multiplied by both coverages. The adsorbate's atoms vibrate harmonically on a rigid slab, with imaginary modes and those under 50 cm⁻¹ raised to that, which understates the entropy of what is loosely bound.", "°C": [200, 300, 400], "forward": {"rev-vdW-DF2_zero_point_change_to_the_top_eV": 0.04, "rev-vdW-DF2_prefactor_over_the_top_at_300_°C_per_s": "5.7e+12", "log10_rate_constant_per_s": {"rev-vdW-DF2": [11.5, 11.7, 11.9], "r²SCAN+rVV10": [11.4, 11.7, 11.8], "optB88-vdW": [11.9, 12.1, 12.2], "RPBE": [12.6, 12.7, 12.7], "range": [1.2, 1.0, 0.9], "range_without_RPBE": [0.5, 0.4, 0.4]}}, "backward": {"rev-vdW-DF2_zero_point_change_to_the_top_eV": -0.02, "rev-vdW-DF2_prefactor_over_the_top_at_300_°C_per_s": "5.4e+11", "log10_rate_constant_per_s": {"rev-vdW-DF2": [6.4, 7.3, 8.0], "r²SCAN+rVV10": [6.0, 7.0, 7.7], "optB88-vdW": [6.4, 7.3, 8.0], "RPBE": [4.5, 5.8, 6.7], "range": [1.9, 1.5, 1.3], "range_without_RPBE": [0.4, 0.3, 0.3]}}}, "in_rev-vdW-DF2": {"apart": {"Hf(NH2)Cp2*": "Hf to 4 Hf and 1 N; C to 1 Hf (×3); N to 1 Hf", "Hf(NH2)(Cp)*": "Hf to 4 Hf and 1 N; C to 1 Hf; N to 1 Hf", "(Cp)*": "C to 1 Hf (×2)"}, "along_the_path": {"before": {"eV_against_the_top_on_the_structures_mesh": -0.08, "parting_Hf1–C16_Å": 2.5, "bonded": "Hf to 4 Hf and 1 N; C to 1 Hf (×3); N to 1 Hf"}, "top": {"eV_against_the_top_on_the_structures_mesh": 0.0, "parting_Hf1–C16_Å": 2.95, "bonded": "Hf to 4 Hf and 1 N; C to 1 Hf (×3); N to 1 Hf"}, "after": {"eV_against_the_top_on_the_structures_mesh": -0.38, "parting_Hf1–C16_Å": 4.05, "bonded": "Hf to 4 Hf and 1 N; C to 1 Hf (×4); N to 1 Hf"}}, "at_the_top": {"bonds_to_the_slab_Å": {"Hf1–N(s)": [2.17], "Hf1–Hf(s)": [3.08, 3.15, 3.15, 3.18], "C10–Hf(s)": [2.85], "C14–Hf(s)": [2.71], "C16–Hf(s)": [2.53], "N22–Hf(s)": [2.26]}, "own_bonds_Å": {"Hf1–C2": 2.49, "Hf1–C4": 2.52, "C2–C4": 1.42, "Hf1–C6": 2.51, "C4–C6": 1.42, "Hf1–C8": 2.49, "C6–C8": 1.42, "Hf1–C10": 2.47, "C2–C10": 1.43, "C8–C10": 1.43, "C12–C14": 1.41, "C14–C16": 1.47, "C16–C18": 1.46, "C12–C20": 1.42, "C18–C20": 1.4, "Hf1–N22": 2.23}, "bader_charge_e": -0.8, "bader_charges_e": {"Hf1": 1.43, "C2": -0.16, "C4": -0.16, "C6": -0.15, "C8": -0.16, "C10": -0.27, "C12": -0.13, "C14": -0.19, "C16": -0.3, "C18": -0.14, "C20": -0.1, "N22": -1.32}, "work_function_eV": {"clean": 2.87, "with_it": 2.93}, "d_band_centre_of_the_bonded_atoms_when_clean_eV": 1.44, "largest_move_of_a_slab_atom_Å": 0.19, "wavenumbers_cm-1": "76i 47 66 70 74 94 116 130 140 154 173 211 246 254 272 290 350 443 475 563 576 578 589 622 650 667 683 722 731 744 756 761 797 802 818 836 845 852 852 958 967 979 985 1027 1038 1042 1045 1069 1092 1193 1225 1258 1334 1344 1352 1379 1397 1399 1408 1475 2762 2984 3064 3075 3097 3105 3121 3134 3148 3158 3332 3413", "structure_Å": "Hf1 0.00 0.00 2.11; C2 2.01 -0.46 3.50; H3 2.92 0.14 3.42; C4 0.95 -0.26 4.43; H5 0.88 0.55 5.16; C6 0.01 -1.31 4.26; H7 -0.92 -1.43 4.81; C8 0.48 -2.17 3.23; H9 0.01 -3.10 2.90; C10 1.73 -1.64 2.75; H11 2.46 -2.18 2.14; C12 1.68 4.98 2.56; H13 1.58 6.06 2.66; C14 0.62 4.06 2.42; H15 -0.43 4.29 2.58; C16 1.16 2.69 2.47; H17 0.66 2.01 3.20; C18 2.61 2.88 2.60; H19 3.32 2.07 2.79; C20 2.90 4.25 2.66; H21 3.89 4.68 2.81; N22 -1.88 1.19 2.28; H23 -2.64 0.68 2.74; H24 -1.83 2.11 2.73; Hf(s) -2.05 1.24 0.02; Hf(s) 1.14 2.06 0.02; Hf(s) -1.30 -1.92 -0.02; Hf(s) 1.88 -1.12 -0.05; N(s) -0.09 0.10 -0.05; Hf(s) 0.33 5.11 -0.06"}}, "notes": ["Whatever has over nine atoms other than H is in a wider cell than the rest. Each energy is taken against its own cell's clean slab.", "In RPBE the top lies below the reactants or the products, so the barrier is only the rise to the higher of those."], "run_times": ["a search for a fragment's poses with the learned potential PET-MAD (144 atoms): 2,403 s on 16 vCPUs (Intel Xeon).", "a search for a step's saddles with the learned potential PET-MAD, 2 runs (144 atoms): 1,754 to 3,016 s each on 16 vCPUs (AMD EPYC, Intel Xeon).", "rev-vdW-DF2 search for a saddle and its ends in our DFT code, with the learned potential PET-MAD choosing the steps, 3 runs (144 atoms): 2,386 to 15,740 s each on 16 vCPUs (Intel Xeon).", "rev-vdW-DF2 relaxation of a slab in our DFT code (120 atoms): 125 s on 16 vCPUs (AMD EPYC).", "a run of our DFT code that needed more memory, 2 runs (120 to 144 atoms): 210 to 1,107 s each on 16 vCPUs (AMD EPYC, Intel Xeon).", "rev-vdW-DF2 single point on a slab in our DFT code, with a search for lower electronic states, 2 runs (120 to 144 atoms): 555 to 928 s each on 32 vCPUs (AMD EPYC).", "r²SCAN+rVV10 single point on a slab in our DFT code, with a search for lower electronic states, 2 runs (120 to 144 atoms): 899 to 1,086 s each on 16 vCPUs (Intel Xeon).", "optB88-vdW single point on a slab in our DFT code, with a search for lower electronic states, 2 runs (120 to 144 atoms): 219 to 361 s each on 16 vCPUs (AMD EPYC, Intel Xeon).", "RPBE single point on a slab in our DFT code, with a search for lower electronic states, 2 runs (120 to 144 atoms): 162 to 181 s each on 16 vCPUs (AMD EPYC).", "rev-vdW-DF2 single point on a slab in our DFT code, with a search for lower electronic states (120 atoms): 70 s on 16 vCPUs (AMD EPYC).", "searches for saddles and their ends with a learned potential, and not DFT (144 atoms): 16 s on one shared H100.", "rev-vdW-DF2 force constants of an adsorbate by finite differences in our DFT code, 4 runs (144 atoms): 1,424 to 2,129 s each on 16 vCPUs (AMD EPYC, Intel Xeon)."]}